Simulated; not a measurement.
{"formula": "Bi2ZnTiO6", "space_group": "Amm2", "property": "Bader charges", "method": {"name": "r²SCAN, with Bader's analysis of the density", "program": "our DFT code", "known_error": "In our tests on over 100 crystals, our DFT code's and VASP's mean charges of an element differed by 0.01 e in the median, and by about 0.3 e at most, in perchlorates, where our DFT code's match a calculation with all the electrons."}, "notes": ["A Bader charge is not an oxidation state: in a salt it's usually smaller, and in an alloy it also counts how the atoms share the space.", "Our own script averages the atoms' charges, and gives any maximum of the density on a bond between two like atoms of a non-metal or metalloid to those atoms.", "The values leave out spin–orbit coupling.", "The remaining notes are on the crystal's structure and ground state.", "With spin–orbit coupling a gap in r²SCAN is usually too narrow, so it needn't be nearer the real one than the gap without."], "values": {"mean_charges_e": {"Bi": 1.92, "Zn": 1.36, "Ti": 2.26, "O": -1.24}, "mean_basin_volumes_Å3": {"Bi": 20.1, "Zn": 9.3, "Ti": 7.7, "O": 13.6}}, "structure": {"cell": {"a": 7.435, "b": 5.894, "c": 6.342}, "sites": [["Bi", "4c", 0.2314, 0, 0], ["Zn", "2a", 0, 0, 0.426], ["Ti", "2b", 0.5, 0, 0.4308], ["O", "4c", 0.2588, 0, 0.3328], ["O", "4d", 0, 0.2211, 0.0871], ["O", "4e", 0.5, 0.2475, 0.5985]], "relaxed_in": "r²SCAN", "starting_structure": "a calculated one from the Materials Project"}, "ground_state": {"method": "r²SCAN", "program": "our DFT code", "energy_above_hull_meV_per_atom": 53, "magnetic_order": "none"}, "notes_on_the_results": {"notes": ["The remaining notes are on the crystal's structure and ground state.", "Another structure of this formula, one from the Materials Project in space group Cm, lies 18 meV per atom below the crystal.", "Without spin–orbit coupling, a wide gap in r²SCAN of an oxide of Bi is typically within about 10% of the measured edge of absorption."]}, "run_times": {"this_property": ["Our DFT code, r²SCAN single point with Bader charges (10 atoms, 300 k-points): 22 s on 4 vCPUs (AMD EPYC)."]}}